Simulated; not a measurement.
{"property": "core-level binding energies and their shifts (XPS)", "surface": "bare Mo(110)", "species": "Mo(NMe2)4 (tetrakis(dimethylamido)molybdenum), adsorbed whole. Its Mo is bonded to 3 Mo of the surface; 3 of its N are each bonded to 1 Mo of the surface.", "structure_from": "r²SCAN+rVV10 in our DFT code relaxed it, after a search with a learned potential. It's the lowest structure found in which the adsorbate stays whole, and its reactions, which may lead lower, weren't searched for. In that functional it lies at -4.31 eV from the clean slab and the free adsorbate.", "series": ["Core levels after adsorption of compounds of Mo on bare Mo(110), changing the ligands", "Core levels after adsorption of the compounds M(NMe2)4 on bare Mo(110), changing the central atom M", "Core levels after adsorption of Mo(NMe2)4 on the close-packed faces of bare metals, changing the metal", "Core levels after adsorption of Mo(NMe2)4 on the metals, nitrides and oxides that meet in selective deposition, changing the surface"], "slab": "The slab was cut from the bulk crystal, with 4 atomic layers. The lowest 2 are held at the bulk's places. Here its cell has 65 Mo, 8 C, 4 N and 24 H in all, on 1.12 nm², which makes 0.89 of the added species per nm².", "definition": "A binding energy is the energy that takes one electron out of that atom's core shell, with the other electrons relaxed and the nuclei held, as in the main line of an X-ray photoelectron spectrum (XPS). It counts from the Fermi level. For a shift from a gas, the clean face's work function is added. A shift is this line less the other, so that a positive one is a higher binding energy. Its initial-state part is the change in the depth of the shell's Kohn–Sham level without a hole, and its final-state part is the rest, which is negative where the hole is better screened. Satellites, multiplets and vibrations are left out.", "method": "Plane-wave PAW DFT in VASP 6.6.1, in r²SCAN, RPBE and PBEsol, all on that one structure, with a cutoff of 450 eV, real-space projectors, Gaussian smearing of 0.15 eV, a Γ-centred 3×3 mesh, and the Coulomb kernel cut off across the vacuum. The PAW files are Mo_sv, C, N_GW and H. Each energy is the difference of two self-consistent total energies, with and without the hole (ΔSCF). The hole is spherical and has no spin, and the rest of the core is frozen. The runs have no spin. The electron goes to the Fermi level. Our own classical correction, for a charge and its mirror image with the calculated dipole, takes out the repulsion of the hole's periodic images. Charges are Bader's, from critic2, and count the hole's own. They're only a rough guide to a shift, since a hole makes its atom's basin swell, and the border between two atoms of one element moves easily. So a species' gain of Bader electrons overstates what the hole draws from the slab, most of all where its atom is bonded to the surface. A bond here is a distance within about 0.4 Å of the sum of two covalent radii.", "scale": "The calculation gives only differences, so each functional is made to match one measured line of each element, which no shift depends on: Mo 3d5/2 at 227.9 eV from the Fermi level in molybdenum (as given by the X-Ray Data Booklet); N 1s at 405.52 eV in NH3 gas (as given by Jana and Herbert, 2023); C 1s at 290.84 eV in CH4 gas (as given by Wang and Chong, 2025).", "known_errors": "Our lab check was on faces of metals, clean and with atoms or small molecules. r²SCAN missed 19 measured shifts of the substrate's own top atoms by 0.07 eV on average, or 20% of their mean size (RPBE by 0.06 eV and PBEsol by 0.06 eV), and by 0.1 at most, and had the right sign in 15 of the 15 of 0.2 eV or more. It missed 34 binding energies by 0.20 eV on average, or 0.05% (RPBE by 0.26 eV and PBEsol by 0.27 eV), and by 0.7 at most. In a change of those from one species or surface to another it missed by 0.29 eV, or 23% of the changes' mean size. That met our own marks. It had no case like this one, with such a species on this sort of substrate, so these values' errors may be larger. A transition metal's own line in a compound is less sure: r²SCAN missed 6 measured shifts of Ti, Cr, Fe and Co between gases by 0.45 eV on average, or 18% (HSE06 by 0.30 eV). On the molecules by which we chose the PAW files, r²SCAN's shifts differed on average from those of all-electron PySCF, whose whole core relaxes, by 0.17 eV for Mo (3%; 4 molecules; 0.04 eV in the final-state part alone), 0.04 eV for N (1%; 8 molecules; 0.02 eV in the final-state part alone) and 0.05 eV for C (1%; 10 molecules; 0.03 eV in the final-state part alone). In tests on Al, Cu or Ru, a line moved by 0.02 eV on average and 0.07 at most with the holes twice as far apart, at the same coverage (6 holes, in PBEsol); by 0.01 eV on average and 0.02 at most with a finer k-mesh (6 holes, in PBEsol); by 0.04 eV on average and 0.14 at most with a cutoff of 600 eV and exact projectors (6 holes, in r²SCAN). At the top of a tall species the holes' distance moved one by 0.11 eV. No thicker slab of a metal was tested. No shift of a surface species from a free molecule was checked against measurements, and such a one also has the error of the face's vacuum level. The lines are for this coverage, and include the field of the species in the other cells. In three PBEsol tests outside metals, a quarter of the coverage moved a line by 0.14 to 0.37 eV, or 14 to 27% of the species' change to the vacuum level. A line also depends on its structure: bonds 0.02 Å shorter moved one molecule's Hf 4f by 0.22 eV.", "doubts_on_the_structure": ["It counts as whole, but has 2 Mo–N bonds stretched by over 18%, and so has gone part of the way to a reaction."], "substrate": {"about": "Its own lines are of a hole in a supercell of 64 atoms of the bulk crystal, at the slab's calculated lattice. The scales' crystals have lattices of their own, so even a pure metal's line can differ a little from the one that sets its scale.", "binding_energy_eV": {"Mo 3d5/2": {"r²SCAN": 227.9, "RPBE": 227.9, "PBEsol": 227.9}}, "clean_face's_work_function_eV": {"r²SCAN": 4.63, "RPBE": 4.45, "PBEsol": 4.74}, "work_function_with_the_species_in_r²SCAN_eV": 2.9}, "lines": [{"line": "Mo 3d5/2", "atom": "Mo1", "which_is": "Mo in Mo(NMe2)4, bonded to 4 N, and to 3 Mo of the surface", "atoms_like_it_with_itself": 1, "bond_lengths_ang": {"N": [1.99, 2.19, 2.35, 2.36], "surface Mo": [2.58, 2.79, 2.98]}, "height_over_the_clean_face's_outermost_heavy_atom_ang": 2.2, "binding_energy_eV": {"r²SCAN": 228.25, "RPBE": 228.21, "PBEsol": 228.22}, "shifts": [{"from": "the substrate's own line", "eV": {"r²SCAN": 0.36, "RPBE": 0.31, "PBEsol": 0.33}, "initial-state_part_in_r²SCAN_eV": 0.64, "final-state_part_in_r²SCAN_eV": -0.28}, {"from": "free Mo(NMe2)4's Mo bonded to 4 N", "eV": {"r²SCAN": -0.61, "RPBE": -0.67, "PBEsol": -0.31}, "initial-state_part_in_r²SCAN_eV": 2.63, "final-state_part_in_r²SCAN_eV": -3.24}], "in_r²SCAN": {"bader_charge_without_and_with_the_hole_e": [1.11, 0.72], "species'_gain_of_bader_electrons_with_the_hole": 1.21, "correction_for_the_hole's_images_already_included_eV": 0.0}}, {"line": "N 1s", "atom": "N2", "which_is": "N in Mo(NMe2)4, bonded to 2 C and Mo, and to Mo of the surface", "atoms_like_it_with_itself": 3, "bond_lengths_ang": {"C": [1.47, 1.48], "Mo": [2.35], "surface Mo": [2.17]}, "height_over_the_clean_face's_outermost_heavy_atom_ang": 2.3, "binding_energy_eV": {"r²SCAN": 398.47, "RPBE": 398.5, "PBEsol": 398.67}, "shifts": [{"from": "free Mo(NMe2)4's N bonded to 2 C and Mo", "eV": {"r²SCAN": 0.03, "RPBE": -0.09, "PBEsol": 0.15}, "initial-state_part_in_r²SCAN_eV": 2.16, "final-state_part_in_r²SCAN_eV": -2.13}], "in_r²SCAN": {"bader_charge_without_and_with_the_hole_e": [-1.19, -1.18], "species'_gain_of_bader_electrons_with_the_hole": 0.72, "range_of_the_like_atoms'_initial-state_shifts_from_this_one_eV": [0.0, 0.22], "correction_for_the_hole's_images_already_included_eV": -0.01}}, {"line": "C 1s", "atom": "C3", "which_is": "C in Mo(NMe2)4, bonded to 3 H and N", "atoms_like_it_with_itself": 7, "bond_lengths_ang": {"H": [1.1, 1.1, 1.11], "N": [1.47]}, "height_over_the_clean_face's_outermost_heavy_atom_ang": 2.7, "binding_energy_eV": {"r²SCAN": 285.37, "RPBE": 285.3, "PBEsol": 285.28}, "shifts": [{"from": "free Mo(NMe2)4's C bonded to 3 H and N", "eV": {"r²SCAN": -0.57, "RPBE": -0.75, "PBEsol": -0.53}, "initial-state_part_in_r²SCAN_eV": 1.8, "final-state_part_in_r²SCAN_eV": -2.37}], "in_r²SCAN": {"bader_charge_without_and_with_the_hole_e": [0.33, -0.78], "species'_gain_of_bader_electrons_with_the_hole": 0.63, "range_of_the_like_atoms'_initial-state_shifts_from_this_one_eV": [-0.2, 0.13], "correction_for_the_hole's_images_already_included_eV": -0.01}}, {"line": "C 1s", "atom": "C4", "which_is": "C in Mo(NMe2)4, bonded to 3 H and N", "atoms_like_it_with_itself": 1, "bond_lengths_ang": {"H": [1.1, 1.1, 1.11], "N": [1.45]}, "height_over_the_clean_face's_outermost_heavy_atom_ang": 4.7, "doubt": "With a hole in every cell the work function is under 2 eV, so the species probably draws too many electrons. In one such test, putting the holes twice as far apart cut those by 30%, and the line by 0.11 eV. The hole draws much of an electron from the slab, although it lies over 4 Å above the surface. That state may be weak in a spectrum, whose main line would then lie higher.", "binding_energy_eV": {"r²SCAN": 286.44, "RPBE": 286.33, "PBEsol": 286.32}, "shifts": [{"from": "free Mo(NMe2)4's C bonded to 3 H and N", "eV": {"r²SCAN": 0.5, "RPBE": 0.29, "PBEsol": 0.52}, "initial-state_part_in_r²SCAN_eV": 2.38, "final-state_part_in_r²SCAN_eV": -1.88}], "in_r²SCAN": {"bader_charge_without_and_with_the_hole_e": [0.35, -0.77], "species'_gain_of_bader_electrons_with_the_hole": 0.86, "correction_for_the_hole's_images_already_included_eV": -0.05}}, {"line": "N 1s", "atom": "N5", "which_is": "N in Mo(NMe2)4, bonded to 2 C and Mo", "atoms_like_it_with_itself": 1, "bond_lengths_ang": {"C": [1.43, 1.45], "Mo": [1.99]}, "height_over_the_clean_face's_outermost_heavy_atom_ang": 3.5, "binding_energy_eV": {"r²SCAN": 397.92, "RPBE": 397.95, "PBEsol": 398.13}, "shifts": [{"from": "free Mo(NMe2)4's N bonded to 2 C and Mo", "eV": {"r²SCAN": -0.51, "RPBE": -0.64, "PBEsol": -0.4}, "initial-state_part_in_r²SCAN_eV": 1.72, "final-state_part_in_r²SCAN_eV": -2.23}], "in_r²SCAN": {"bader_charge_without_and_with_the_hole_e": [-1.16, -1.16], "species'_gain_of_bader_electrons_with_the_hole": 0.85, "correction_for_the_hole's_images_already_included_eV": -0.02}}, {"line": "Mo 3d5/2", "atom": "Mo6", "which_is": "surface Mo bonded to 10 Mo, and to N and Mo of the species", "atoms_like_it_with_itself": 2, "bond_lengths_ang": {"Mo": "2.70 to 3.20", "species N": [2.18], "species Mo": [2.79]}, "height_over_the_clean_face's_outermost_heavy_atom_ang": 0.1, "binding_energy_eV": {"r²SCAN": 227.84, "RPBE": 227.83, "PBEsol": 227.82}, "shifts": [{"from": "the substrate's own line", "eV": {"r²SCAN": -0.05, "RPBE": -0.07, "PBEsol": -0.07}, "initial-state_part_in_r²SCAN_eV": 0.01, "final-state_part_in_r²SCAN_eV": -0.06}], "in_r²SCAN": {"bader_charge_without_and_with_the_hole_e": [0.25, -0.22], "range_of_the_like_atoms'_initial-state_shifts_from_this_one_eV": [0.0, 0.14], "correction_for_the_hole's_images_already_included_eV": 0.0}}, {"line": "Mo 3d5/2", "atom": "Mo7", "which_is": "surface Mo bonded to 10 Mo, and to N of the species", "atoms_like_it_with_itself": 1, "bond_lengths_ang": {"Mo": "2.68 to 3.21", "species N": [2.17]}, "height_over_the_clean_face's_outermost_heavy_atom_ang": 0.2, "binding_energy_eV": {"r²SCAN": 227.94, "RPBE": 227.91, "PBEsol": 227.92}, "shifts": [{"from": "the substrate's own line", "eV": {"r²SCAN": 0.04, "RPBE": 0.02, "PBEsol": 0.02}, "initial-state_part_in_r²SCAN_eV": 0.16, "final-state_part_in_r²SCAN_eV": -0.12}], "in_r²SCAN": {"bader_charge_without_and_with_the_hole_e": [0.34, -0.12], "correction_for_the_hole's_images_already_included_eV": 0.0}}, {"line": "Mo 3d5/2", "atom": "Mo8", "which_is": "surface Mo bonded to 10 Mo, and to Mo of the species", "atoms_like_it_with_itself": 1, "bond_lengths_ang": {"Mo": "2.67 to 3.20", "species Mo": [2.58]}, "height_over_the_clean_face's_outermost_heavy_atom_ang": 0.0, "binding_energy_eV": {"r²SCAN": 227.74, "RPBE": 227.73, "PBEsol": 227.73}, "shifts": [{"from": "the substrate's own line", "eV": {"r²SCAN": -0.16, "RPBE": -0.17, "PBEsol": -0.17}, "initial-state_part_in_r²SCAN_eV": -0.17, "final-state_part_in_r²SCAN_eV": 0.01}], "in_r²SCAN": {"bader_charge_without_and_with_the_hole_e": [0.03, -0.44], "correction_for_the_hole's_images_already_included_eV": 0.0}}], "agreement_of_the_functionals": {"shifts_whose_sign_they_agree_on": 6, "shifts_whose_sign_they_disagree_on": 0, "other_shifts_within_0.1_eV_of_zero_in_one_or_more": 3, "their_mean_span": "0.16 eV, or 49% of the shifts' mean size"}, "clean_face's_top_atoms'_binding_energies_in_r²SCAN_eV": ["Mo bonded to 10 Mo, 0.0 Å deep: 227.71", "Mo bonded to 14 Mo, 2.1 Å deep: 228.03"], "structure": {"about": "In Å, with z along the outward normal. The atoms with lines are numbered, and the rest of the species and the slab's nearest atoms follow.", "cell_ang": [[10.891, 0.0, 0.0], [-3.63, 10.268, 0.0], [0.0, 0.0, 22.0]], "atoms": ["Mo1 0.00 0.00 0.00", "N2 2.00 -1.23 0.12", "C3 3.09 -0.33 0.53", "C4 0.46 0.65 2.50", "N5 0.90 1.25 1.26", "Mo6 -1.05 -1.47 -2.13", "Mo7 -1.87 1.17 -2.02", "Mo8 0.80 1.14 -2.18", "C 1.73 2.40 1.47", "H 1.31 0.29 3.11", "H -0.18 -0.24 2.32", "H -0.14 1.34 3.11", "H 2.04 2.82 0.51", "H 2.64 2.14 2.04", "H 1.20 3.18 2.03", "C 2.24 -2.44 0.93", "H 1.91 -2.30 1.97", "H 3.32 -2.65 0.95", "H 1.77 -3.32 0.53", "H 4.08 -0.78 0.28", "H 3.01 0.65 0.06", "H 3.09 -0.17 1.62", "C -3.02 1.37 0.95", "N -1.81 1.51 0.12", "C -1.29 2.83 0.52", "H -3.56 2.32 0.98", "H -3.72 0.64 0.55", "H -2.76 1.09 1.99", "H -2.02 3.62 0.28", "H -0.33 3.06 0.04", "H -1.12 2.88 1.60", "C -0.77 -3.03 0.56", "N -1.29 -1.77 0.01", "C -2.66 -1.67 0.53", "H 0.12 -3.34 0.01", "H -1.52 -3.82 0.48", "H -0.48 -2.94 1.62", "H -3.22 -0.91 -0.03", "H -2.69 -1.37 1.59", "H -3.17 -2.63 0.43", "Mo 1.70 -1.37 -2.02", "Mo -3.78 -1.41 -2.22", "Mo -0.09 -4.03 -2.22", "Mo -0.10 3.71 -2.24", "Mo 3.51 1.15 -2.24", "Mo -6.44 -1.43 -2.24", "Mo -2.85 3.73 -2.24", "Mo -0.11 -0.14 -4.36", "Mo -1.93 -2.71 -4.37", "Mo 1.72 2.45 -4.39", "Mo -4.62 1.15 -2.24", "Mo -1.01 2.42 -4.35", "Mo -2.81 -0.16 -4.35", "Mo 2.60 3.70 -2.23", "Mo 2.61 -3.96 -2.24", "Mo -2.86 -4.03 -2.29", "Mo 2.60 -0.13 -4.35", "Mo 0.77 -2.69 -4.35", "Mo -3.72 2.41 -4.34"]}, "run_times": ["the ground state of a slab in VASP, in PBEsol and then RPBE and then r²SCAN (101 atoms): 2,224 s on 16 vCPUs (AMD EPYC).", "a core hole of a slab in VASP, in PBEsol and then RPBE and then r²SCAN, 8 runs (101 atoms): 2,188 to 8,733 s each on 16 vCPUs (AMD EPYC, Intel Xeon)."]}